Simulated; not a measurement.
{"formula": "KTmCl4", "space_group": "C2/c", "property": "orbital make-up of the electronic states", "method": {"name": "r²SCAN+rVV10, with Löwdin's projections of the states", "program": "our DFT code", "known_error": "In our tests on 61 crystals, our DFT code and VASP agreed within 0.05 eV on a centre and 1 point on a share nine times in ten, but another choice of orbitals often changes a share by 10 to 60% of itself, and typically moves a centre by 0.1 eV, or by 0.3 for an early metal's d and 0.7 for a metal's p."}, "notes": ["Our DFT code projects the states on free atoms' orbitals, made orthogonal by Löwdin's method, and our own script averages over energy, so counts and shares are approximate.", "A shell's centre is the mean energy of the middle 80% of its filled states, over all its element's atoms, and its marks are the means around their 10% and 90% points. Its count includes its share of the bonds, so a formally empty shell has one too.", "Energies are from the valence-band top, and states are counted down to −17 eV. A shell may have gaps between its marks, so its centre is a mean and needn't be a level. Weight in a distant band can pull a mark far out, and the centre too.", "The shares of the highest filled and the lowest empty state are means over any states that are degenerate with them. Those within 0.3 eV can differ, since a flatter band nearby can outweigh that state.", "The rest of the states lies in shells that aren't named, such as most elements' outer s, or in no orbital, as between the atoms. Most metals' empty p shells aren't projected on, so their neighbours' counts and shares take in part of that weight.", "The d shell of Tm is wide enough to take in part of the neighbours' states, so its weight in the filled states can be too high.", "The remaining notes are on the crystal's structure and ground state.", "Tm is calculated as trivalent, with its 4f electrons held in the core, so their moment and levels are left out. Its PAW file is pslibrary's, regenerated with an added f projector that was set by agreement with VASP.", "Tm's empty 4f level may really lie below the conduction band, and narrow the gap.", "The gap in r²SCAN+rVV10 is usually too narrow, unless a real 4f level lies inside it."], "values": {"filled_shells": {"K 3p": {"electrons_per_atom": 6.0, "centre_eV": -11.03, "lower_mark_eV": -11.1, "upper_mark_eV": -11.0}, "Tm 5d": {"electrons_per_atom": 1.7, "centre_eV": null, "lower_mark_eV": null, "upper_mark_eV": -0.8}, "Cl 3p": {"electrons_per_atom": 5.5, "centre_eV": -1.13, "lower_mark_eV": -2.4, "upper_mark_eV": -0.3}}, "shares_within_0.3_eV_of_the_valence_band_top_percent": {"Cl 3p": 98, "Tm 5d": 1, "the rest": 1}, "shares_within_0.3_eV_of_the_conduction_band_bottom_percent": {"Tm 5d": 77, "Cl 3p": 12, "the rest": 11}, "shares_of_the_highest_filled_state_percent": {"Cl 3p": 99, "Tm 5d": 1, "the rest": 1}, "shares_of_the_lowest_empty_state_percent": {"Tm 5d": 77, "Cl 3p": 10, "the rest": 13}}, "structure": {"cell": {"a": 7.424, "b": 17.262, "c": 6.318, "beta": 110.94}, "sites": [["K", "4e", 0, 0.183, 0.25], ["Tm", "4e", 0, 0.4299, 0.25], ["Cl", "8f", 0.207, 0.4536, 0.6738], ["Cl", "8f", 0.2371, 0.3296, 0.2237]], "relaxed_in": "r²SCAN+rVV10", "starting_structure": "a calculated one from the Alexandria database"}, "ground_state": {"method": "r²SCAN+rVV10", "program": "our DFT code", "energy_above_hull_meV_per_atom": 47, "magnetic_order_without_4f_moments": "none"}, "notes_on_the_results": {"notes": ["Part of Tm 5d lies far down, among the s bands, which pull its lower mark down to −13.5 eV, and can pull its centre too, which comes out at −3.47 eV, so neither is given as a value.", "The highest energy at which K 3p holds most of the states is −10.97 eV, and the next band begins 8.05 eV above that."]}, "run_times": {"this_property": ["Our DFT code, r²SCAN+rVV10 single point with density of states (12 atoms, 80 k-points, 810-point k-mesh for the density of states): 60 s on 16 vCPUs (Intel Xeon)."]}}